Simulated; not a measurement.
{"formula": "Pt12In3Bi", "space_group": "P4/mmm", "property": "relaxed structure and formation energy", "method": {"name": "r²SCAN", "program": "dft", "known_error": "On alloys and other crystals with few anions or none in our tests, it missed measured formation enthalpies by 0.05 eV per atom and volumes by 1.5% on average. Its competing phases and elements may have used any of our builds. Put on one zero, their energies agreed within 0.13 meV per atom in nine of ten, but about one magnetic run in fifty ended in another state."}, "notes": ["A learned potential took the relaxation's first steps, and DFT finished it. No distortion of lower symmetry was looked for, except any that an order of spins or orbitals brings, so the crystal may be unstable against one.", "The values with spin–orbit coupling rest on a further run, with no atom moved. All the others leave it out. In our tests on four compounds of Pb, formation energies lay 0.12 eV per atom below measured enthalpies on average without the coupling, and 0.03 below with it.", "The hull is built from a list of measured and predicted phases of these elements, in the same method. Most of those were relaxed by a learned potential and then loosely by DFT, which in a few left the potential's cell as it was.", "In our tests the cohesive energies of 22 transition metals missed by 0.4 eV per atom on average, and a compound carries its elements' errors in proportion.", "Without spin–orbit coupling, which lowers free atoms of Tl, Pb, Bi and Po, the cohesive energy is too high.", "The states at the Fermi level are averaged over about 0.1 eV.", "A label such as Pt1 counts that element's sites, in the structure's order.", "The formation energy is relative to fcc Pt, tetragonal In and rhombohedral Bi.", "Our list of phases has no other structure of this formula, so none was compared."], "values": {"formation_energy_eV_per_atom": -0.345, "energy_above_hull_meV_per_atom": 15, "cohesive_energy_eV_per_atom": 5.2, "band_gap_eV": 0.0, "states_at_fermi_level_per_eV_per_atom": 0.53, "unenhanced_sommerfeld_coefficient_mJ_per_K2_per_mol_of_atoms": 1.25, "density_g_per_cm3": 18.2, "volume_Å3_per_atom": 16.51, "magnetic_order": "none", "formation_energy_with_spin_orbit_eV_per_atom": -0.294, "band_gap_with_spin_orbit_eV": 0.0, "states_at_fermi_level_with_spin_orbit_per_eV_per_atom": 0.43, "dimensions_of_bonding": 3, "is_polar": false, "nearest_neighbours_Å": {"Pt–In": 2.81, "Pt–Pt": 2.82, "Pt–Bi": 2.85}, "neighbours": {"Pt1 and Pt3": "8 Pt at 2.82 to 2.85 Å and 4 In at 2.85 to 2.86 Å [cuboctahedron]", "Pt2": "4 Bi at 2.85 Å and 8 Pt at 2.94 Å [cuboctahedron]", "Pt4": "4 In (2 at 2.81 and 2 at 2.83 Å) and 8 Pt (2 at 2.83 and 6 at 2.85 Å) [cuboctahedron]", "Pt5": "8 Pt (2 at 2.82, 4 at 2.85 and 2 at 2.94 Å), 2 In at 2.86 Å and 2 Bi at 2.94 Å [cuboctahedron]", "In1 and In2": "12 Pt at 2.81 to 2.86 Å [cuboctahedron]", "Bi": "12 Pt (4 at 2.85 and 8 at 2.94 Å) [cuboctahedron]"}, "shortest_distances_of_other_pairs_Å": {"In–In": 3.94}, "lowest_mixture_of_other_formulas": [{"formula": "Pt3In", "space_group": "Pm-3m", "share_of_atoms": 0.75, "formation_energy_eV_per_atom": -0.433, "structure_is_from": "the Materials Project"}, {"formula": "PtBi", "space_group": "P6_3/mmc", "share_of_atoms": 0.125, "formation_energy_eV_per_atom": -0.277, "structure_is_from": "the Materials Project"}, {"formula": "Pt", "share_of_atoms": 0.125}], "energy_above_that_mixture_meV_per_atom": 15}, "structure": {"cell": {"a": 4.037, "c": 16.201}, "sites": [["Pt", "1a", 0, 0, 0], ["Pt", "1b", 0, 0, 0.5], ["Pt", "2g", 0, 0, 0.2467], ["Pt", "4i", 0, 0.5, 0.1227], ["Pt", "4i", 0, 0.5, 0.3682], ["In", "1c", 0.5, 0.5, 0], ["In", "2h", 0.5, 0.5, 0.2435], ["Bi", "1d", 0.5, 0.5, 0.5]], "relaxed_in": "r²SCAN", "before_relaxation": {"source": "a calculated one from the Alexandria database", "space_group": "P4/mmm", "cell": {"a": 4.076, "c": 16.309}, "sites": [["Pt", "1a", 0, 0, 0], ["Pt", "1b", 0, 0, 0.5], ["Pt", "2g", 0, 0, 0.2468], ["Pt", "4i", 0, 0.5, 0.1228], ["Pt", "4i", 0, 0.5, 0.3684], ["In", "1c", 0.5, 0.5, 0], ["In", "2h", 0.5, 0.5, 0.2437], ["Bi", "1d", 0.5, 0.5, 0.5]]}}, "notes_on_the_results": {"notes": ["The relaxed crystal is itself among the listed phases, one from Alexandria.", "No lower state came from starting with parallel or opposed spins."]}, "run_times": {"relaxation_and_ground_state": ["The learned potential PET-MAD, first guess at the structure, which DFT may not use (16 atoms): 11 s on 4 vCPUs (Intel Xeon).", "r²SCAN single point, 10 runs (16 atoms): from 16 s to 70 s (both of those: 144 k-points, spin-polarised, light settings) on 4 vCPUs, summing to 5.2 min.", "r²SCAN single point, 2 runs: 38 s (16 atoms, 864 k-points) and 57 s (32 atoms, 72 k-points, spin-polarised, light settings) on 16 vCPUs (Intel Xeon).", "r²SCAN relaxation (16 atoms, 243 k-points, 4 steps): 13 s on 16 vCPUs (AMD EPYC).", "r²SCAN single point with band energies (16 atoms, 196 k-points, bands at 103 k-points): 16 s on 16 vCPUs (AMD EPYC).", "r²SCAN single point with density of states (16 atoms, 98 k-points, 784-point k-mesh for the density of states): 8 s on 16 vCPUs (AMD EPYC).", "r²SCAN+SOC single point with density of states (16 atoms, 98 k-points, 784-point k-mesh for the density of states): 54 s on 16 vCPUs (AMD EPYC).", "Together these used 71 vCPU-minutes."]}}